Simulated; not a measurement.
{"film": "amorphous In–Ga–Zn oxide (In:Ga:Zn = 1:1:4)", "defect": "none", "method": "Plane-wave PAW DFT in VASP 6.6.1, with the potentials In_d, Ga_d_GW, Zn, O and H, at 450 eV, in a periodic amorphous cell of about 72 metal atoms, made self-consistent at the one k-point (¼, ¼, ¼). Each run begins with a rough one in PBEsol, which in a charged cell gives a BRMIX warning, as it starts from neutral atoms. Every run is a single point at a structure that r²SCAN relaxed in our DFT code, in a cell that a learned potential had quenched. r²SCAN and LAK are meta-GGAs, and HSE06 is a screened hybrid. A shift is a core electron's binding energy, as XPS sees it, less its element's mean in the perfect cell. An initial-state shift has no hole, and is that of the depth of r²SCAN's 1s level, for the metals too. A shift with the hole comes from the cost in total energy of taking an electron from one atom's O 1s, In 3d, Ga 2p or Zn 2p shell and out of the cell, while the valence electrons relax, without spin, and the atoms and the other core electrons are held. That cost less the 1s level's depth is set against its mean over eight O, or two atoms of that metal, drawn at random from the perfect cell, and the difference is added to the initial-state shift. So a cell's drawn atoms of one element have the same mean shift in every method, and the methods' agreement on the metals is partly by construction. The crystals were relaxed in r²SCAN in VASP, and then run likewise. In, Ga and Zn count as bonded to O within 2.65, 2.35 and 2.5 Å, and to H within 2.45, 2.2 and 2.25, and H to O within 1.3.", "film's_making": "The film is modelled by 6 cubic, periodic and stoichiometric cells of 156 atoms, with no surface and no hydrogen of their own. A learned potential cooled each from a melt, at 10 K/ps from 1,900 to 700 K, at no pressure. 2 more of this film's cells were dropped for beginning to crystallise. r²SCAN relaxed the cells to zero pressure, though a cube keeps a shear stress of about 1 GPa, and aged them: it put a vacancy (neutral, and +2) or a proton at each O, or a hydride beside each metal atom, relaxed, undid that and relaxed again, and kept any form that was over 0.04 eV lower with no O–O or metal–metal bond. A wider search can still find lower ones. A sputtered or ALD film isn't made so, and its structure may differ.", "known_errors": "An initial-state shift can have the wrong sign beside a defect: in our first 450 or so defects, r²SCAN's hole added 0.4 to 1.0 eV at a hydroxyl, and took 0.3 to 1.0 eV from a metal with trapped electrons, 0.2 ± 0.1 from a hydride's metal and 0.1 ± 0.2 from an O beside a vacancy. Beside a charged defect that was alone, with no free carriers, the shifts would be roughly 0.2 eV higher for each positive charge and lower for each negative one, which can be 100% of them, and that isn't added. The few drawn atoms leave the zero of the shifts with a hole unsure by about 0.04 eV, or 8% of a shift of 0.5 eV. In five defects' cells, a cutoff of 600 eV or four k-points moved r²SCAN's shifts by at most 0.01 eV, or 2% of their mean size. Between gases, such shifts were within about 5% of those of PySCF with all electrons, though each metal had only two or three gases. No larger cell was tried, and no second code has repeated a film.", "lab_check": "Against hydroxyls' measured O 1s shifts in eight crystalline hydroxides and oxyhydroxides, r²SCAN's were 14% (0.16 eV) off on average, mostly too small, which passes our bar of 25%. LAK's and HSE06's were 12% off. In amorphous InGaZnO₄, ZnGa₂O₄ and ZnAl₂O₄, seven separations of O 1s from a metal's line, less the same in that metal's own oxide, were 92% (0.23 eV) off in r²SCAN, which misses that bar, though the sources themselves scatter by 0.1 to 0.3 eV. The shifts of metal–metal bonds in GaSe and InSe had the right sign and were 33% too small, but are too few for a test. No shift at a vacancy or a hydride was checked.", "series": "XPS shifts: perfect cells of amorphous In–Ga–Zn oxide (In:Ga:Zn = 1:1:4)", "cell": {"name": "cell 6", "atoms": "In12 Ga12 Zn48 O84", "side_Å": 12.51, "film's_density_g/cm³": 5.7}, "atoms": [{"line": "In 3d of atom 2", "neighbours": "O at 2.10, 2.11, 2.16, 2.20, 2.40 and 2.48 Å; nearest metal Ga at 2.86 Å", "initial-state_shift_in_r²SCAN_eV": -0.2, "shift_with_the_hole_eV": {"r²SCAN": -0.2, "LAK": -0.2, "HSE06": -0.21}}, {"line": "In 3d of atom 6", "neighbours": "O at 2.06, 2.08, 2.16, 2.22 and 2.27 Å; nearest metal Zn at 2.98 Å", "initial-state_shift_in_r²SCAN_eV": -0.08, "shift_with_the_hole_eV": {"r²SCAN": -0.08, "LAK": -0.08, "HSE06": -0.07}}, {"line": "Ga 2p of atom 18", "neighbours": "O at 1.79, 1.83, 1.84 and 1.94 Å; nearest metal In at 3.04 Å", "initial-state_shift_in_r²SCAN_eV": 0.18, "shift_with_the_hole_eV": {"r²SCAN": 0.17, "LAK": 0.18, "HSE06": 0.19}}, {"line": "Ga 2p of atom 20", "neighbours": "O at 1.81, 1.82, 1.85 and 1.87 Å; nearest metal Zn at 3.10 Å", "initial-state_shift_in_r²SCAN_eV": -0.41, "shift_with_the_hole_eV": {"r²SCAN": -0.4, "LAK": -0.41, "HSE06": -0.42}}, {"line": "Zn 2p of atom 51", "neighbours": "O at 1.91, 1.98, 2.07, 2.07 and 2.19 Å; nearest metal Zn at 2.83 Å", "initial-state_shift_in_r²SCAN_eV": -0.57, "shift_with_the_hole_eV": {"r²SCAN": -0.55, "LAK": -0.54, "HSE06": -0.58}}, {"line": "Zn 2p of atom 56", "neighbours": "O at 1.90, 1.95, 2.04 and 2.09 Å; nearest metal Zn at 2.98 Å", "initial-state_shift_in_r²SCAN_eV": 0.14, "shift_with_the_hole_eV": {"r²SCAN": 0.11, "LAK": 0.11, "HSE06": 0.14}}, {"line": "O 1s of atom 92", "neighbours_(and_how_many_O_each_metal_has)": "Ga at 1.81 Å (4 O), Zn at 1.86 Å (4 O), Zn at 1.93 Å (4 O)", "initial-state_shift_in_r²SCAN_eV": -0.05, "shift_with_the_hole_eV": {"r²SCAN": 0.13, "LAK": 0.16, "HSE06": 0.1}}, {"line": "O 1s of atom 94", "neighbours_(and_how_many_O_each_metal_has)": "Ga at 1.84 Å (4 O), Ga at 1.88 Å (5 O), Zn at 2.02 Å (5 O), Zn at 2.25 Å (5 O)", "initial-state_shift_in_r²SCAN_eV": -0.07, "shift_with_the_hole_eV": {"r²SCAN": 0.08, "LAK": 0.05, "HSE06": 0.08}}, {"line": "O 1s of atom 101", "neighbours_(and_how_many_O_each_metal_has)": "Ga at 1.90 Å (4 O), Zn at 2.03 Å (4 O), Zn at 2.14 Å (4 O), In at 2.17 Å (4 O)", "initial-state_shift_in_r²SCAN_eV": 0.47, "shift_with_the_hole_eV": {"r²SCAN": 0.33, "LAK": 0.33, "HSE06": 0.36}}, {"line": "O 1s of atom 119", "neighbours_(and_how_many_O_each_metal_has)": "Ga at 1.88 Å (4 O), Zn at 2.00 Å (4 O), In at 2.21 Å (6 O), Zn at 2.35 Å (4 O)", "initial-state_shift_in_r²SCAN_eV": 0.49, "shift_with_the_hole_eV": {"r²SCAN": 0.37, "LAK": 0.37, "HSE06": 0.38}}, {"line": "O 1s of atom 120", "neighbours_(and_how_many_O_each_metal_has)": "Ga at 1.87 Å (4 O), Ga at 1.91 Å (5 O), Zn at 2.02 Å (4 O)", "initial-state_shift_in_r²SCAN_eV": 0.38, "shift_with_the_hole_eV": {"r²SCAN": 0.39, "LAK": 0.41, "HSE06": 0.4}}, {"line": "O 1s of atom 124", "neighbours_(and_how_many_O_each_metal_has)": "Zn at 1.89 Å (4 O), Zn at 1.94 Å (4 O), Zn at 1.95 Å (4 O)", "initial-state_shift_in_r²SCAN_eV": -0.46, "shift_with_the_hole_eV": {"r²SCAN": -0.6, "LAK": -0.64, "HSE06": -0.64}}, {"line": "O 1s of atom 143", "neighbours_(and_how_many_O_each_metal_has)": "Ga at 1.87 Å (5 O), Zn at 2.02 Å (4 O), Ga at 2.10 Å (5 O), In at 2.25 Å (5 O)", "initial-state_shift_in_r²SCAN_eV": -0.13, "shift_with_the_hole_eV": {"r²SCAN": -0.14, "LAK": -0.14, "HSE06": -0.14}}, {"line": "O 1s of atom 153", "neighbours_(and_how_many_O_each_metal_has)": "Ga at 1.83 Å (4 O), Zn at 1.92 Å (4 O), In at 2.09 Å (6 O)", "initial-state_shift_in_r²SCAN_eV": 0.34, "shift_with_the_hole_eV": {"r²SCAN": 0.4, "LAK": 0.42, "HSE06": 0.42}}], "initial-state_shifts_of_all_its_atoms_in_r²SCAN_eV": {"In": {"atoms": 12, "standard_deviation": 0.23, "least": -0.49, "most": 0.35, "mean_by_neighbours,_where_three_or_more_have_them": {"the 7 with 5 O": -0.07, "the 4 with 6 O": 0.11}}, "Ga": {"atoms": 12, "standard_deviation": 0.22, "least": -0.41, "most": 0.26, "mean_by_neighbours,_where_three_or_more_have_them": {"the 9 with 4 O": -0.06, "the 3 with 5 O": 0.18}}, "Zn": {"atoms": 48, "standard_deviation": 0.25, "least": -0.57, "most": 0.43, "mean_by_neighbours,_where_three_or_more_have_them": {"the 43 with 4 O": 0.01, "the 5 with 5 O": -0.11}}, "O": {"atoms": 84, "standard_deviation": 0.3, "least": -0.67, "most": 0.64, "mean_by_neighbours,_where_three_or_more_have_them": {"the 10 with GaZn2": -0.22, "the 9 with GaZn3": 0.2, "the 11 with In2Zn2": -0.07, "the 3 with InGa2Zn": 0.24, "the 6 with InGaZn": -0.13, "the 9 with InGaZn2": 0.23, "the 3 with InZn2": -0.31, "the 12 with InZn3": 0.02, "the 11 with Zn4": 0.02}}}, "mean_binding_energy_of_O_1s_less_a_metal_line's,_less_the_same_in_its_crystalline_oxide_eV": {"In 3d, against In₂O₃": {"r²SCAN": 0.06, "LAK": 0.04, "HSE06": 0.05}, "Ga 2p, against β-Ga₂O₃": {"r²SCAN": -0.15, "LAK": -0.12, "HSE06": -0.14}, "Zn 2p, against ZnO": {"r²SCAN": -0.24, "LAK": -0.2, "HSE06": -0.19}}, "mean_seconds_for_one_hole_on_16_vCPUs,_with_the_last_two_starting_from_r²SCAN's_orbitals": {"the start in PBEsol": 220, "r²SCAN": 346, "LAK": 360, "HSE06": 2172}, "run_times": ["r²SCAN ground state, with core levels and field gradients, in VASP (156 atoms): 728 s on 16 vCPUs (Intel Xeon).", "single points with a core hole in r²SCAN, then LAK, then HSE06, in VASP, 14 runs (156 atoms): 2,175 to 3,897 s each on 16 vCPUs (AMD EPYC, Intel Xeon).", "LAK ground state, with core levels and field gradients, in VASP (156 atoms): 534 s on 16 vCPUs (Intel Xeon).", "HSE06 ground state, with core levels and field gradients, in VASP (156 atoms): 3,001 s on 16 vCPUs (Intel Xeon)."]}